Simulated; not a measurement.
{"material": "amorphous SiO₂/largely crystalline HfO₂ with an oxide layer of 50% Nd and 50% P", "family": "dipole layers between amorphous silica and largely crystalline hafnia", "design": {"dopant": "Nd", "codopant": "P", "share": 50}, "added_cations_1e14_per_cm2": {"Nd": 3.63, "P": 3.63}, "method": "Learned potentials made this structure. NEP89 quenched the two films, and PET-MAD relaxed them, and then, with every mass set to 25 u, melted the middle of the stack at 5000 K, held it at 3200 K for 4.5 ps, cooled it to 1400 K in 9 ps and then to 100 K, and relaxed it. r²SCAN in our DFT code at 500 eV (PAW, Γ point, dipole correction) then relaxed it for up to 12 steps, towards 0.12 eV/Å. Atoms tagged 0 stayed where the potentials put them, and those tagged 2 moved as one body. The undoped stacks' and crystalline oxides' values were calculated beforehand in our DFT code, with the same PAW files. A threshold shift is the vacuum step of a blank, which is the same stack with a layer of HfO₂, less this stack's. The learned potential is poor for open 4f shells, so it melted La in place of Nd, and only the DFT relaxation tells the two apart. There Nd is trivalent, with its 4f electrons held in the core, so their levels are left out of the gap. In trials with P alone, no chain of bonds joined the silica to the hafnia in 3 of 16 cells. The shift of such a cell is that of two separate faces with the oxide between them, and not of a bonded gate stack.", "check_against_measurements": "This method missed its check: for six elements, differences between mean shifts were 0.32 V off, where 0.25 was allowed and predicting no change gives 0.44. That supports a large change's direction, and not its size. The other quantities are unchecked. No measured shift was compared for Nd. No measured shift was compared for P.", "limits": "There is no silicon channel, gate metal or fixed charge, and the layer was put at the interface by hand. The potentials have no explicit long-range electrostatics. PET-MAD's energies favour large dipoles more than r²SCAN's do, so it probably exaggerates differences between layers. The slab's free faces can set its gap. The melt's height is fixed by an assumed volume for each oxide, which the added thickness mostly repeats.", "note": "This is one small glass. Its step scatters from glass to glass by 0.6 to 1.2 V, depending on the layer, so only the mean of many is a prediction. A state's shares are as our DFT code divides it among the atoms, and another division would give other shares.", "caution": "Some of these results are doubtful; see the notes after them.", "zero_of_the_shifts": "The blank only adds HfO₂ to HfO₂, which should shift nothing, yet its vacuum step lies 0.26 ± 0.05 V from that of the stack with no layer, for an unknown cause. So the zero of these shifts is unsure by about that much, and those from the blank were mostly more negative than the measured ones.", "threshold_shift_of_all_cells_V": {"mean": -0.519, "standard_error": 0.081, "cells": 128, "mean_from_the_stack_with_no_layer": -0.254}, "r2SCAN": {"vacuum_step_hafnia_less_silica_eV": -1.237, "slab_gap_eV": 4.121, "highest_filled_state_shares": {"O": 0.94, "Si": 0.01, "Hf": 0.0, "P": 0.0, "Nd": 0.04}, "lowest_empty_state_shares": {"O": 0.4, "Si": 0.0, "Hf": 0.6, "P": 0.0, "Nd": 0.0}, "threshold_shift_V": 0.503, "largest_force_left_eV_per_angstrom": 3.689, "dopants": {"Nd": {"effective_coordination_number": 4.67, "oxygen_bond_angstrom": 2.349, "share_of_its_oxygens_on_Si": 0.32, "share_of_its_oxygens_on_Hf": 0.32}, "P": {"effective_coordination_number": 3.96, "oxygen_bond_angstrom": 1.548, "share_of_its_oxygens_on_Si": 0.06, "share_of_its_oxygens_on_Hf": 0.5}}, "Si_O_Si_bridges": 45, "oxygens_on_one_Si": 6, "O_O_bonds": 0}, "structure_from_the_learned_potentials": {"cell_angstrom": [10.5, 10.5, 30.0], "elements": "O O Si O O O O O O O Si O O O Si Si O O Si Si O O Si Si O O Si O Si Si O Si Si Si Si Si O Si Si O Si O Si O O O O O Si O O O O O O Si O O O O O O O Si O O Si O O O O O O Hf Hf Hf O O O Hf O O O O O Hf O O O Hf Hf Hf O O O Hf O O O O O Hf O O O O O O O Hf O O O O Hf O Hf O O Hf Hf O O O Hf O O O O O Hf O Hf Hf Hf Hf O Hf O O O Hf O Hf O O O O P O O O P Nd O O Nd P Nd O O O O O O Nd O P", "tags": "101000101101001011110110100000111000111111111010111100001000001000010111221122212111221111121222212112122121221211111212211122222221111211122221111111111111111111111111", "positions_angstrom": [[8.345, 8.538, 10.062], [10.096, 2.97, 6.135], [0.971, 9.536, 11.109], [10.276, 7.886, 8.258], [8.275, 9.634, 7.615], [0.673, 5.413, 7.377], [8.26, 4.734, 10.495], [6.567, 9.819, 5.47], [1.187, 6.27, 9.806], [0.438, 0.445, 11.643], [7.968, 6.648, 6.484], [5.737, 6.578, 13.482], [10.433, 0.871, 7.68], [6.603, 4.826, 8.476], [6.264, 7.339, 12.2], [10.237, 1.318, 6.125], [3.359, 3.919, 13.904], [9.192, 10.456, 14.525], [7.483, 1.319, 11.618], [2.426, 5.61, 10.591], [8.426, 7.992, 5.628], [3.704, 2.792, 11.437], [8.005, 1.052, 14.375], [3.906, 7.888, 8.034], [3.389, 6.751, 11.191], [9.047, 0.356, 5.5], [1.273, 0.52, 8.51], [5.052, 3.951, 6.654], [8.095, 9.594, 6.002], [8.754, 8.41, 8.567], [5.691, 3.974, 10.613], [3.765, 8.294, 11.027], [4.301, 3.389, 10.044], [2.573, 0.771, 5.971], [4.541, 2.48, 7.105], [5.128, 10.182, 6.135], [2.512, 9.198, 11.603], [0.874, 1.906, 11.17], [8.706, 8.904, 11.572], [7.744, 7.996, 12.513], [6.736, 5.086, 10.088], [5.111, 8.564, 11.918], [2.686, 3.504, 12.505], [3.278, 4.608, 9.643], [1.952, 4.799, 11.896], [2.347, 10.496, 7.406], [5.912, 1.055, 11.66], [4.578, 6.407, 7.885], [9.026, 3.377, 10.033], [10.297, 3.07, 10.972], [6.352, 6.497, 10.796], [8.002, 2.139, 10.272], [7.896, 7.128, 8.053], [5.435, 1.147, 6.817], [3.135, 2.264, 6.309], [9.962, 4.317, 7.097], [8.322, 10.427, 11.654], [4.354, 2.448, 8.712], [2.32, 7.533, 7.795], [6.473, 6.124, 6.127], [8.878, 5.3, 6.374], [1.109, 0.936, 5.29], [4.06, 8.595, 9.479], [0.96, 6.769, 8.27], [9.624, 3.639, 8.544], [4.681, 8.892, 7.02], [5.628, 5.337, 7.278], [1.58, 1.686, 9.658], [3.78, 10.468, 5.211], [10.315, 8.552, 11.72], [1.624, 2.309, 12.572], [1.041, 9.713, 9.494], [5.749, 5.636, 22.778], [7.004, 2.134, 24.36], [8.684, 3.963, 19.43], [6.061, 2.136, 20.601], [8.472, 5.638, 22.965], [5.75, 2.135, 22.778], [5.712, 0.385, 24.735], [3.416, 7.167, 19.279], [5.71, 7.391, 24.734], [1.805, 7.567, 20.454], [1.867, 0.134, 20.31], [2.171, 5.499, 19.098], [0.457, 3.887, 24.726], [9.588, 7.386, 23.253], [8.572, 7.04, 17.414], [9.852, 7.386, 21.156], [9.958, 2.151, 19.142], [3.565, 0.547, 19.03], [8.693, 0.561, 19.282], [7.006, 9.133, 24.36], [6.766, 8.671, 18.823], [3.224, 2.137, 22.974], [5.752, 9.131, 22.776], [9.587, 3.886, 23.252], [0.458, 0.386, 24.727], [7.089, 7.457, 20.936], [8.474, 9.135, 22.966], [4.629, 3.875, 21.122], [9.653, 9.151, 19.211], [4.336, 7.389, 23.264], [6.849, 5.513, 16.279], [8.154, 7.384, 24.783], [2.899, 3.886, 24.786], [4.569, 7.272, 21.101], [5.711, 3.889, 24.735], [1.922, 3.851, 20.981], [8.151, 3.886, 24.778], [1.749, 9.135, 24.36], [9.92, 3.866, 21.09], [0.457, 7.386, 24.727], [4.139, 9.083, 19.431], [9.117, 6.125, 15.285], [6.024, 5.61, 20.699], [2.283, 2.21, 19.1], [0.85, 2.082, 20.602], [0.5, 5.63, 22.77], [7.18, 3.825, 20.928], [1.75, 5.634, 24.358], [7.006, 5.636, 24.359], [4.701, 5.572, 19.107], [4.635, 0.508, 21.009], [7.144, 0.286, 20.552], [9.587, 0.387, 23.254], [3.222, 9.139, 22.974], [2.898, 0.387, 24.789], [3.223, 5.638, 22.972], [0.497, 2.134, 22.772], [8.153, 0.385, 24.781], [4.338, 0.387, 23.265], [9.882, 0.443, 21.099], [8.534, 7.296, 19.488], [0.554, 9.156, 20.698], [5.769, 9.105, 20.661], [4.338, 3.889, 23.263], [7.398, 5.589, 19.242], [3.347, 3.887, 19.523], [9.899, 5.696, 19.293], [0.499, 9.132, 22.772], [8.47, 2.135, 22.966], [1.751, 2.136, 24.358], [2.896, 7.386, 24.787], [0.794, 5.628, 20.66], [6.615, 0.17, 14.333], [8.025, 1.993, 13.007], [3.22, 7.703, 17.266], [8.74, 4.419, 17.286], [6.593, 9.561, 17.511], [1.192, 8.689, 16.133], [2.748, 10.202, 17.364], [7.457, 2.275, 18.939], [8.369, 5.728, 16.538], [6.416, 3.004, 16.787], [2.301, 2.858, 16.001], [7.913, 2.088, 15.603], [4.714, 0.358, 13.465], [3.56, 3.292, 15.387], [4.994, 6.751, 15.567], [5.543, 0.132, 17.781], [4.322, 4.429, 16.133], [4.78, 2.352, 18.996], [4.633, 2.18, 15.163], [8.002, 10.241, 17.419], [6.379, 8.614, 16.353], [9.429, 8.605, 15.637], [3.553, 9.034, 15.21], [2.654, 8.96, 16.45]]}, "structure_after_r2SCAN": {"cell_angstrom": [10.5, 10.5, 30.0], "elements": "O O Si O O O O O O O Si O O O Si Si O O Si Si O O Si Si O O Si O Si Si O Si Si Si Si Si O Si Si O Si O Si O O O O O Si O O O O O O Si O O O O O O O Si O O Si O O O O O O Hf Hf Hf O O O Hf O O O O O Hf O O O Hf Hf Hf O O O Hf O O O O O Hf O O O O O O O Hf O O O O Hf O Hf O O Hf Hf O O O Hf O O O O O Hf O Hf Hf Hf Hf O Hf O O O Hf O Hf O O O O P O O O P Nd O O Nd P Nd O O O O O O Nd O P", "tags": "101000101101001011110110100000111000111111111010111100001000001000010111221122212111221111121222212112122121221211111212211122222221111211122221111111111111111111111111", "positions_angstrom": [[8.482, 8.318, 10.093], [10.096, 2.97, 6.135], [0.974, 9.566, 11.112], [10.276, 7.886, 8.258], [8.275, 9.634, 7.615], [0.673, 5.413, 7.377], [8.248, 4.781, 10.501], [6.567, 9.819, 5.47], [1.19, 6.248, 9.81], [0.419, 0.473, 11.618], [7.968, 6.648, 6.484], [5.752, 6.531, 13.252], [10.433, 0.871, 7.68], [6.603, 4.826, 8.476], [6.267, 7.394, 12.056], [10.237, 1.318, 6.125], [3.156, 3.772, 14.106], [9.254, 10.18, 13.845], [7.429, 1.309, 11.318], [2.42, 5.604, 10.623], [8.426, 7.992, 5.628], [3.772, 2.823, 11.552], [8.187, 0.904, 13.993], [3.906, 7.888, 8.034], [3.375, 6.784, 11.157], [9.047, 0.356, 5.5], [1.273, 0.52, 8.51], [5.052, 3.951, 6.654], [8.095, 9.594, 6.002], [8.754, 8.41, 8.567], [5.685, 4.026, 10.622], [3.744, 8.326, 10.999], [4.314, 3.369, 10.084], [2.573, 0.771, 5.971], [4.541, 2.48, 7.105], [5.128, 10.182, 6.135], [2.523, 9.253, 11.604], [0.836, 1.933, 11.133], [8.728, 8.954, 11.548], [7.695, 8.098, 12.469], [6.731, 5.127, 10.069], [5.114, 8.618, 11.841], [2.675, 3.504, 12.571], [3.244, 4.557, 9.702], [2.014, 4.845, 11.991], [2.347, 10.496, 7.406], [5.862, 1.049, 11.404], [4.578, 6.407, 7.885], [8.987, 3.424, 10.002], [10.234, 3.068, 10.96], [6.342, 6.586, 10.644], [7.915, 2.219, 10.042], [7.896, 7.128, 8.053], [5.435, 1.147, 6.817], [3.135, 2.264, 6.309], [9.962, 4.317, 7.097], [8.284, 10.437, 11.191], [4.354, 2.448, 8.712], [2.32, 7.533, 7.795], [6.473, 6.124, 6.127], [8.878, 5.3, 6.374], [1.109, 0.936, 5.29], [4.042, 8.635, 9.457], [0.96, 6.769, 8.27], [9.624, 3.639, 8.544], [4.681, 8.892, 7.02], [5.628, 5.337, 7.278], [1.58, 1.704, 9.643], [3.78, 10.468, 5.211], [10.341, 8.591, 11.784], [1.599, 2.328, 12.525], [1.042, 9.717, 9.497], [6.306, 5.452, 22.187], [7.561, 1.95, 23.769], [9.245, 3.794, 18.88], [6.558, 2.019, 19.984], [9.029, 5.454, 22.374], [6.307, 1.95, 22.186], [6.269, 0.201, 24.143], [3.937, 7.002, 18.748], [6.267, 7.207, 24.143], [2.352, 7.388, 19.956], [2.442, -0.141, 19.77], [2.681, 5.409, 18.506], [1.014, 3.702, 24.135], [10.145, 7.202, 22.662], [9.252, 6.876, 16.857], [10.384, 7.193, 20.583], [10.531, 1.979, 18.575], [4.17, 0.326, 18.479], [9.252, 0.4, 18.734], [7.563, 8.949, 23.769], [7.386, 8.5, 18.209], [3.781, 1.953, 22.383], [6.309, 8.947, 22.185], [10.143, 3.702, 22.661], [1.015, 0.202, 24.136], [7.619, 7.272, 20.339], [9.031, 8.951, 22.375], [5.132, 3.69, 20.428], [10.191, 8.968, 18.656], [4.893, 7.205, 22.673], [7.484, 5.439, 15.73], [8.71, 7.2, 24.192], [3.455, 3.702, 24.195], [5.109, 7.077, 20.527], [6.267, 3.704, 24.144], [2.436, 3.678, 20.252], [8.708, 3.702, 24.187], [2.306, 8.951, 23.768], [10.454, 3.676, 20.539], [1.013, 7.202, 24.136], [4.759, 8.876, 18.827], [9.733, 5.998, 14.702], [6.512, 5.403, 20.075], [2.866, 1.881, 18.661], [1.402, 1.879, 20.048], [1.057, 5.446, 22.179], [7.721, 3.66, 20.361], [2.307, 5.45, 23.767], [7.562, 5.452, 23.768], [5.232, 5.449, 18.437], [5.186, 0.338, 20.408], [7.677, 0.124, 19.955], [10.144, 0.203, 22.663], [3.779, 8.955, 22.383], [3.454, 0.203, 24.198], [3.779, 5.454, 22.381], [1.054, 1.95, 22.181], [8.71, 0.201, 24.19], [4.895, 0.203, 22.674], [10.428, 0.264, 20.528], [9.092, 7.11, 18.922], [1.098, 8.958, 20.129], [6.364, 8.918, 20.067], [4.895, 3.704, 22.672], [7.928, 5.402, 18.641], [3.768, 3.689, 18.646], [10.44, 5.504, 18.732], [1.056, 8.947, 22.181], [9.027, 1.951, 22.374], [2.308, 1.952, 23.767], [3.453, 7.202, 24.196], [1.353, 5.455, 20.077], [6.716, 0.217, 14.132], [8.061, 1.924, 12.685], [3.615, 7.571, 16.722], [9.335, 4.255, 16.692], [7.267, 9.44, 16.927], [1.612, 8.635, 15.524], [3.188, 10.063, 16.847], [8.006, 2.134, 18.361], [9.007, 5.587, 15.965], [7.013, 2.992, 16.315], [3.278, 3.422, 16.718], [8.456, 1.9, 15.222], [4.818, 0.349, 13.277], [4.071, 3.444, 15.382], [5.588, 6.836, 15.345], [6.126, -0.098, 17.157], [5.142, 4.534, 15.519], [5.35, 2.185, 18.31], [4.81, 2.134, 15.044], [8.669, 10.12, 16.866], [7.226, 8.491, 15.73], [9.843, 8.436, 15.057], [4.035, 8.952, 14.732], [3.065, 8.832, 15.92]]}, "notes_on_the_results": {"known_limit": "Where our DFT code holds a lanthanide's 4f shell in the core, it uses pslibrary's PAW files with an added f projector. That projector was set by agreement with VASP, so a repeat in VASP isn't wholly independent. "}, "run_times": ["melt and quench of 2 cells with the learned potential PET-MAD, 64 runs (168 atoms): 2,090 to 5,038 s each on 4 vCPUs (AMD EPYC, Intel Xeon).", "r²SCAN relaxation in our DFT code, 128 runs (168 atoms): 156 to 801 s each on 16 vCPUs (AMD EPYC, Intel Xeon).", "HSE06 single point in our DFT code, 4 runs (168 atoms): 459 to 855 s each on 16 vCPUs (AMD EPYC, Intel Xeon)."]}